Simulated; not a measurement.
{"formula": "Y2IrGeSi", "space_group": "C2/m", "property": "orbital make-up of the electronic states", "method": {"name": "r²SCAN, with Löwdin's projections of the states", "program": "our DFT code", "known_error": "In our tests on 61 crystals, our DFT code and VASP agreed within 0.05 eV on a centre and 1 point on a share nine times in ten, but another choice of orbitals often changes a share by 10 to 60% of itself, and typically moves a centre by 0.1 eV, or by 0.3 for an early metal's d and 0.7 for a metal's p."}, "notes": ["Our DFT code projects the states on free atoms' orbitals, made orthogonal by Löwdin's method, and our own script averages over energy, so counts and shares are approximate.", "A shell's centre is the mean energy of the middle 80% of its filled states, over all its element's atoms, and its marks are the means around their 10% and 90% points. Its count includes its share of the bonds, so a formally empty shell has one too.", "Energies are from the Fermi level, and states are counted down to −12 eV, or −17 for Y 4d, Ge 4s, Ge 4p and Si 3p. A shell may have gaps between its marks, so its centre is a mean and needn't be a level. Weight in a distant band can pull a mark far out, and the centre too.", "Densities of states are of both spins, and are converged to about 5%, except beside narrow peaks and in dips. Those at the Fermi level are averaged over about 0.1 eV, so beside a steep edge they take in its tail.", "The rest of the states lies in shells that aren't named, such as most elements' outer s, or in no orbital, as between the atoms. Most metals' empty p shells aren't projected on, so their neighbours' counts and shares take in part of that weight.", "The d shell of Y is wide enough to take in part of the neighbours' states, so its weight in the filled states and at the Fermi level can be too high.", "These states are calculated without spin–orbit coupling, which would split Ir 5d."], "caution": "The crystal's structure or ground state is in some doubt; see the notes after the results.", "values": {"filled_shells": {"Y 4d": {"electrons_per_atom": 2.1, "centre_eV": -2.48, "lower_mark_eV": -7.5, "upper_mark_eV": -0.4}, "Ir 5d": {"electrons_per_atom": 8.1, "centre_eV": -3.35, "lower_mark_eV": -5.5, "upper_mark_eV": -1.4}, "Ge 4s": {"electrons_per_atom": 1.3, "centre_eV": -8.88, "lower_mark_eV": -10.1, "upper_mark_eV": -6.0}, "Ge 4p": {"electrons_per_atom": 3.0, "centre_eV": -2.73, "lower_mark_eV": -5.0, "upper_mark_eV": -1.1}, "Si 3p": {"electrons_per_atom": 2.8, "centre_eV": -3.9, "lower_mark_eV": -6.4, "upper_mark_eV": -1.0}}, "states_at_the_fermi_level_per_eV_per_atom": 0.4, "mean_states_per_eV_per_atom_in_ranges_from_the_fermi_level": {"−1.5 to 0 eV": 0.5, "−0.3 to 0 eV": 0.42, "0 to 0.3 eV": 0.47, "0 to 1.5 eV": 0.47}, "shares_at_the_fermi_level_percent": {"Y 4d": 53, "Ir 5d": 20, "Si 3p": 10, "Ge 4p": 9, "Ge 4s": 1, "the rest": 7}, "states_at_the_fermi_level_per_eV_per_atom_of_its_element": {"Y 4d": 0.53, "Ir 5d": 0.4, "Ge 4s": 0.014, "Ge 4p": 0.18, "Si 3p": 0.21}}, "structure": {"cell": {"a": 10.669, "b": 4.21, "c": 10.16, "beta": 118.86}, "sites": [["Y", "4i", 0.0053, 0, 0.1755], ["Y", "4i", 0.1838, 0, 0.6081], ["Ir", "4i", 0.2677, 0, 0.1173], ["Ge", "4i", 0.4856, 0, 0.6266], ["Si", "4i", 0.3552, 0, 0.9343]], "relaxed_in": "r²SCAN", "starting_structure": "a calculated one from the Open Quantum Materials Database"}, "ground_state": {"method": "r²SCAN", "program": "our DFT code", "energy_above_hull_meV_per_atom": 25, "magnetic_order": "ferromagnetic"}, "notes_on_the_results": {"notes": ["Within 1.5 eV of the Fermi level the density of states, per eV and atom and averaged over about 0.1 eV, is highest (0.75) at −1.20 eV. Within 1.5 eV of the Fermi level it is lowest (0.31) at −0.75 eV.", "The remaining notes are on the crystal's structure and ground state.", "DFT often gives a metal weak moments that the real one lacks, so this one's may not be real."]}, "run_times": {"this_property": ["Our DFT code, r²SCAN single point with density of states (10 atoms, 9×9×9 k-mesh, 17×17×17 k-mesh for the density of states, spin-polarised): 3.9 min on 16 vCPUs (AMD EPYC)."]}}